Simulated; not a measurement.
{"formula": "Mg2ZnSb2", "space_group": "Ibam", "property": "band gap", "method": {"name": "HSE06, without phonons or spin–orbit coupling, but for the values that name the coupling", "program": "dft", "known_error": "In our tests HSE06 closed several narrow gaps, of up to 0.3 eV, and an optical one of 0.75 eV. A zero can also be false where the real crystal has a lower symmetry."}, "caution": "The crystal's structure or ground state is in some doubt; see the notes after the results.", "values": {"band_gap_eV": 0.0, "band_gap_with_spin_orbit_eV": 0.0}, "structure": {"cell": {"a": 6.833, "b": 11.85, "c": 5.913}, "sites": [["Mg", "8j", 0.1593, 0.3796, 0], ["Zn", "4a", 0, 0, 0.25], ["Sb", "8j", 0.2376, 0.1369, 0]], "relaxed_in": "r²SCAN", "starting_structure": "a guess, made by putting other elements into another crystal's structure, and relaxing or resizing it with learned potentials"}, "ground_state": {"method": "r²SCAN", "program": "dft", "energy_above_hull_meV_per_atom": 62, "band_gap_eV": 0.0, "band_gap_with_spin_orbit_eV": 0.0, "magnetic_order": "none"}, "notes_on_the_results": {"notes": ["The valence and conduction bands overlap, by at least 0.51 eV.", "When HSE06 is made self-consistent with spin–orbit coupling, any gap is still under 0.05 eV.", "The remaining notes are on the crystal's structure and ground state.", "Another structure of this formula, one from the Materials Project in space group P3m1, lies 44 meV per atom below the crystal."]}, "run_times": {"this_property": ["HSE06 single point with band energies (10 atoms, 75 k-points, bands at 7 k-points): 26 s on 16 vCPUs (AMD EPYC).", "HSE06+SOC single point with band energies (10 atoms, 75 k-points, bands at 3 k-points): 1.9 min on 32 vCPUs (AMD EPYC).", "Together these used 66 vCPU-minutes."]}}